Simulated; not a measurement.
{"formula": "Y5Al4", "space_group": "C2/m", "property": "magnetic ground state among collinear orders", "method": {"name": "r²SCAN", "program": "dft", "known_error": "On metals with no moment on V to Ni or in an f shell in our tests, it told rightly whether a magnet has a net moment or is an antiferromagnet in 4 of 7, gave moments to 7 of 18 that have no magnetic order, and made weak magnets' moments several times too large. Its competing phases and elements may have used any of our builds. Put on one zero, their energies agreed within 0.13 meV per atom in nine of ten, but about one magnetic run in fifty ended in another state."}, "notes": ["The moments are spins alone, and a site's is that within a sphere whose radius is about 0.4 of its atom's shortest bond.", "A label such as Y1 counts that element's sites, in the structure's order.", "The polarisation is averaged over about 0.1 eV."], "caution": "Some of these results are doubtful; see the notes after them.", "structure": {"cell": {"a": 10.913, "b": 4.598, "c": 10.236, "beta": 113.28}, "sites": [["Y", "2a", 0, 0, 0], ["Y", "4i", 0.0981, 0, 0.3927], ["Y", "4i", 0.2455, 0, 0.823], ["Al", "4i", 0.3846, 0, 0.3881], ["Al", "4i", 0.4459, 0, 0.1639]], "relaxed_in": "r²SCAN", "starting_structure": "a calculated one from the Alexandria database"}, "values": {"magnetic_order": "ferromagnetic", "kind_of_order_is_decided_in_this_method": true, "net_moment_μB_per_formula_unit": 1.3, "magnetisation_T": 0.064, "site_moments_μB": {"Y1": 0.1, "Y2": 0.12, "Y3": 0.1, "Al1": -0.03}, "spin_polarisation_at_fermi_level_percent": 24, "list_of_orders": [{"order": "parallel spins", "energy_meV_per_magnetic_atom": 0}, {"order": "no moments", "energy_meV_per_magnetic_atom": 6.9}]}, "ground_state": {"method": "r²SCAN", "program": "dft", "energy_above_hull_meV_per_atom": 20}, "notes_on_the_results": {"notes": ["By their coarse meshes of k-points, the list's energies can be several meV off.", "DFT often gives a metal weak moments that the real one lacks, so this one's may not be real.", "This is the lowest state found from eight collinear starts. The list's distances and energies, per Y, are from rougher runs with fewer k-points, on the structure relaxed from parallel spins. With the two compared states relaxed and with the full k-points, the best other state lies 6.9 meV per Y higher."]}}